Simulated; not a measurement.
{"formula": "MoCoNi3", "space_group": "Cm", "property": "Bader charges", "method": {"name": "r²SCAN, with Bader's analysis of the density", "program": "our DFT code", "known_error": "In our tests on over 100 crystals, our DFT code's and VASP's mean charges of an element differed by 0.01 e in the median, and by about 0.3 e at most, in perchlorates, where our DFT code's match a calculation with all the electrons."}, "notes": ["A Bader charge is not an oxidation state: in a salt it's usually smaller, and in an alloy it also counts how the atoms share the space.", "Our own script averages the atoms' charges, and gives any maximum of the density on a bond between two like atoms of a non-metal or metalloid to those atoms.", "Electrons between the atoms, as in an electride, count as an atom's unless the density has a maximum there.", "The remaining notes are on the crystal's structure and ground state.", "r²SCAN puts the magnetic metals Cr, Fe and Co too low in energy beside many of their compounds, so one that has been made can seem unstable, most of all where that element is among its competing phases.", "r²SCAN can give a metal moments that are too large, or that the real one lacks, and can choose the wrong order."], "caution": "The crystal's structure or ground state is in some doubt; see the notes after the results.", "structure": {"cell": {"a": 7.953, "b": 3.58, "c": 5.604, "beta": 134.12}, "sites": [["Mo", "2a", 0, 0, 0], ["Co", "2a", 0.4076, 0, 0.2137], ["Ni", "2a", 0.2031, 0, 0.6047], ["Ni", "2a", 0.6026, 0, 0.7986], ["Ni", "2a", 0.8006, 0, 0.4001]], "relaxed_in": "r²SCAN", "starting_structure": "a calculated one from the Alexandria database"}, "values": {"mean_charges_e": {"Mo": 0.72, "Co": 0.0, "Ni": -0.24}, "mean_basin_volumes_Å3": {"Mo": 13.0, "Co": 10.9, "Ni": 11.1}}, "ground_state": {"method": "r²SCAN", "program": "our DFT code", "energy_above_hull_meV_per_atom": 66, "magnetic_order": "ferromagnetic", "kind_of_order_is_decided_in_this_method": false}, "notes_on_the_results": {"notes": ["The remaining notes are on the crystal's structure and ground state.", "The magnetic order is undecided, since the lowest states are too close to rank with confidence."]}, "run_times": {"this_property": ["Our DFT code, r²SCAN single point with Bader charges (5 atoms, 2,048 k-points, spin-polarised): 2.4 min on 16 vCPUs (AMD EPYC)."]}}